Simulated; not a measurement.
{"formula": "C26H30N4S4", "space_group": "P-1", "property": "orbital make-up of the electronic states", "method": {"name": "r²SCAN+rVV10, with Löwdin's projections of the states", "program": "our DFT code", "known_error": "In our tests on 61 crystals, our DFT code and VASP agreed within 0.05 eV on a centre and 1 point on a share nine times in ten, but another choice of orbitals often changes a share by 10 to 60% of itself, and typically moves a centre by 0.1 eV, or by 0.3 for an early metal's d and 0.7 for a metal's p."}, "notes": ["Our DFT code projects the states on free atoms' orbitals, made orthogonal by Löwdin's method, and our own script averages over energy, so counts and shares are approximate.", "A shell's centre is the mean energy of the middle 80% of its filled states, over all its element's atoms, and its marks are the means around their 10% and 90% points. Its count includes its share of the bonds, so a formally empty shell has one too.", "What a shell has below the lowest energy that is counted, as in the 2s bands of N, O and F, is left out, so its count can be short.", "Energies are from the valence-band top, and states are counted down to −12 eV. A shell may have gaps between its marks, so its centre is a mean and needn't be a level. Weight in a distant band can pull a mark far out, and the centre too.", "The shares of the highest filled and the lowest empty state are means over any states that are degenerate with them. Those within 0.3 eV can differ, since a flatter band nearby can outweigh that state.", "The rest of the states lies in shells that aren't named, such as most elements' outer s, or in no orbital, as between the atoms.", "The remaining notes are on the crystal's structure and ground state.", "In a crystal of molecules, the gap in r²SCAN+rVV10 was typically 35 to 45% narrower than by G₀W₀ in our tests."], "structure": {"cell": {"a": 8.527, "b": 8.644, "c": 9.836, "alpha": 105.12, "beta": 93.24, "gamma": 118.1}, "sites": [["C", "2i", 0.0435, 0.3982, 0.0651], ["C", "2i", 0.0718, 0.5419, 0.8752], ["C", "2i", 0.1138, 0.4381, 0.9437], ["C", "2i", 0.1307, 0.0241, 0.3829], ["C", "2i", 0.1418, 0.5864, 0.7517], ["C", "2i", 0.1847, 0.7135, 0.5788], ["C", "2i", 0.2429, 0.2794, 0.9802], ["C", "2i", 0.2437, 0.0169, 0.2704], ["C", "2i", 0.2783, 0.622, 0.5433], ["C", "2i", 0.3429, 0.9119, 0.2828], ["C", "2i", 0.3535, 0.1874, 0.9635], ["C", "2i", 0.4433, 0.1901, 0.8342], ["C", "2i", 0.4504, 0.9101, 0.1649], ["H", "2i", 0.0233, 0.8849, 0.3744], ["H", "2i", 0.065, 0.1032, 0.3701], ["H", "2i", 0.1559, 0.9526, 0.1626], ["H", "2i", 0.1677, 0.7978, 0.5217], ["H", "2i", 0.2146, 0.0901, 0.492], ["H", "2i", 0.2447, 0.7692, 0.2757], ["H", "2i", 0.2664, 0.0431, 0.9591], ["H", "2i", 0.3477, 0.6169, 0.4551], ["H", "2i", 0.3446, 0.1583, 0.2766], ["H", "2i", 0.3393, 0.1226, 0.7347], ["H", "2i", 0.3562, 0.8467, 0.0602], ["H", "2i", 0.4346, 0.9771, 0.3889], ["H", "2i", 0.458, 0.2525, 0.0627], ["H", "2i", 0.4551, 0.9464, 0.8283], ["H", "2i", 0.467, 0.6665, 0.1618], ["N", "2i", 0.1087, 0.693, 0.6951], ["N", "2i", 0.225, 0.3693, 0.8992], ["S", "2i", 0.1239, 0.2699, 0.1208], ["S", "2i", 0.2724, 0.5052, 0.6608]], "relaxed_in": "r²SCAN+rVV10", "starting_structure": "a measured one from the Crystallography Open Database"}, "values": {"filled_shells": {"C 2p": {"electrons_per_atom": 2.8, "centre_eV": -5.11, "lower_mark_eV": -9.3, "upper_mark_eV": -2.0}, "H 1s": {"electrons_per_atom": 0.7, "centre_eV": -5.22, "lower_mark_eV": -9.9, "upper_mark_eV": -2.6}, "N 2p": {"electrons_per_atom": 3.5, "centre_eV": -4.02, "lower_mark_eV": -9.3, "upper_mark_eV": -1.4}, "S 3p": {"electrons_per_atom": 3.8, "centre_eV": -3.81, "lower_mark_eV": -7.8, "upper_mark_eV": -1.5}}, "shares_within_0.3_eV_of_the_valence_band_top_percent": {"C 2p": 65, "S 3p": 20, "N 2p": 13, "H 1s": 1, "the rest": 1}, "shares_within_0.3_eV_of_the_conduction_band_bottom_percent": {"C 2p": 67, "N 2p": 15, "S 3p": 13, "H 1s": 2, "the rest": 3}, "shares_of_the_highest_filled_state_percent": {"C 2p": 65, "S 3p": 18, "N 2p": 15, "H 1s": 1, "the rest": 1}, "shares_of_the_lowest_empty_state_percent": {"C 2p": 68, "N 2p": 14, "S 3p": 13, "H 1s": 2, "the rest": 3}}, "ground_state": {"method": "r²SCAN+rVV10", "program": "our DFT code", "energy_above_hull_meV_per_atom": 143, "magnetic_order": "none"}, "run_times": {"this_property": ["Our DFT code, r²SCAN+rVV10 single point with density of states (64 atoms, 48 k-points, 384-point k-mesh for the density of states): 2.1 min on 16 vCPUs (AMD EPYC)."]}}